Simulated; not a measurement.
{"molecule": "ZnCl2(NCMe)", "what": "The cross section and rate for the ionisation of (acetonitrile)dichlorozinc by electrons, with its polarisability, in the gas", "formula": "C2H3Cl2NZn", "ligands": {"NCMe": "acetonitrile"}, "about": "Each species is calculated as one molecule in vacuum, in its lowest form found. Molecules are chosen to fill series, and some have never been made.", "series": ["The ions of MCl2(NCMe), in the gas", "The ions of Zn(NCMe)X2, in the gas", "The ions of ZnCl2L (L neutral), in the gas"], "method": {"structure": "The lowest form found of the neutral, a singlet, from starts that the learned potential OrbMol-v2 proposed. It was relaxed in ωB97X-D3(BJ), in PySCF.", "cross_section": "The binary-encounter-Bethe (BEB) model of Kim and Rudd (Phys. Rev. A 50, 3954), a formula with no fitted constant, on the binding and kinetic energies of Hartree–Fock orbitals from PySCF 2.15.1. Those are in def2-TZVP. The level with the largest share (94%) of the orbital that ωB97X-D3(BJ)'s ion lacks is moved to ωB97M-V's vertical ionisation energy, as is any that lies above that, and the others keep Hartree–Fock's energies, which are often too deep. The rates depend strongly on those levels, so they're rougher than the peak. It's the total over all the ions that a collision gives, but leaves out excitation followed by autoionisation. Orbitals of like energies are listed together. Atoms beyond Ne have that basis uncontracted, and SBKJC core potentials, after Huo and Kim (Chem. Phys. Lett. 319, 576). Ionisation from those cores is left out.", "on_G₀W₀'s_levels": "The same sum, on ωB97X-D3(BJ)'s orbitals in that basis, with their binding energies from PySCF's G₀W₀ (density-fitted, by analytic continuation), and with no level moved. Each estimates a band of the photoelectron spectrum, without spin–orbit coupling, though beyond about 20 eV a real band often breaks up into satellites. Levels that DFT puts deeper than 40 eV only keep DFT's energies, and are marked so. A level's make-up is Löwdin's, in the free atoms' orbitals.", "dipole_and_polarisability": "ωB97M-V without its VV10 term, in PySCF, with all electrons in x2c-TZVPPall and diffuse functions. The polarisability is the electronic part alone, from the dipole in small static fields."}, "checks_against_measurements": ["On 13 measured peak cross sections of main-group molecules (etchants, CO2 and halides of Si, Ga, Ge and Sn), BEB on Hartree–Fock's levels is off by a mean of 1.54 Å² (20.6%), and it misses the limits that were set beforehand (20% in values, 50% in their differences, and 85% of those with the right sign). Its mean signed error is -9.8%, and its largest is 3.71 Å². Its differences between related molecules are 38% off, and 10 of the 11 that are clearly not zero have the right sign. On those 13, BEB on G₀W₀'s levels is off by 22.7%, and misses the limits too. On 7 more (alcohols, oxides of nitrogen and C2H2), which are too few to judge, the two are off by 12.5% and 20.6%, or 16.1% and 19.5% with a rough value for SiMe4.", "The rates, and the cross sections away from the peak, aren't checked.", "On 240 measured photoelectron bands up to 20 eV, of 50 small closed-shell molecules with no metal (matched in order), G₀W₀ is off by a mean of 0.24 eV (1.6%) and at most 1.0 eV, which passes the limit of 3% that was set beforehand. On 58 measured first bands of closed shells, many with heavy atoms, G₀W₀ is off by a mean of 0.15 eV (1.3%) and at most 0.5 eV, which passes the limit of 3% that was set beforehand. Radicals' aren't checked.", "On 16 measured polarisabilities (of hydrides, halides, three metallocenes and OsO4), ωB97M-V is off by a mean of 0.31 Å³ (3.6%), which passes the limit of 6% that was set beforehand, as do its trends. It had no case like this one, so this counts as unchecked."], "vertical_ionisation_energy_eV": {"ωB97M-V": 10.39, "PBE0-D3(BJ)": 9.94, "r²SCAN-D4": 9.71, "B2GP-PLYP-D3(BJ)": 10.26, "CCSD(T)": 10.5}, "Hartree–Fock_orbitals_[binding_eV,kinetic_eV,electrons]": [[11.2, 27.8, 4, "moved to the ionisation energy"], [11.3, 28.2, 2], [11.5, 22.1, 2], [12.2, 26.6, 2], [12.9, 33.0, 2], [14.8, 38.7, 4], [18.3, 65.9, 2], [18.5, 27.3, 4], [20.5, 62.2, 2], [22.2, 293.9, 8], [22.7, 258.8, 2], [27.8, 17.7, 2], [28.1, 23.7, 2], [29.8, 38.6, 2], [35.5, 61.0, 2], [106.7, 151.0, 6], [158.9, 79.1, 2], [308.7, 435.8, 4], [425.6, 602.0, 2]], "BEB_cross_section_Å²": {"12 eV": 0.545, "15 eV": 2.4, "20 eV": 5.54, "30 eV": 10.1, "50 eV": 14.0, "70 eV": 14.9, "100 eV": 14.6, "200 eV": 11.8, "500 eV": 7.21, "1000 eV": 4.48}, "its_peak": {"eV": 76, "Å²": 14.9}, "BEB_rate_coefficient_for_Maxwellian_electrons_m³_per_s": {"kT = 2 eV": {"value": 3.5e-16, "with_the_methods'_highest_and_lowest_ionisation_energies": [3.4e-16, 4.6e-16]}, "kT = 3 eV": {"value": 3e-15, "with_the_methods'_highest_and_lowest_ionisation_energies": [3e-15, 3.6e-15]}, "kT = 5 eV": {"value": 2e-14, "with_the_methods'_highest_and_lowest_ionisation_energies": [2e-14, 2.2e-14]}, "kT = 10 eV": {"value": 1e-13, "with_the_methods'_highest_and_lowest_ionisation_energies": [1e-13, 1.1e-13]}}, "on_G₀W₀'s_levels": {"G₀W₀_levels_[binding_eV,kinetic_eV,electrons,make-up]": [[10.6, 34.1, 6, "97% Cl 3p"], [11.0, 22.7, 2, "98% Cl 3p"], [11.6, 28.9, 2, "94% Cl 3p"], [12.3, 46.4, 2, "71% Cl 3p"], [14.3, 42.8, 4, "50% N 2p, 36% C 2p"], [16.0, 145.0, 2, "35% Zn 3d, 33% N 2p"], [17.4, 286.4, 4, "94% Zn 3d"], [17.5, 160.3, 8, "48% Zn 3d, 32% C 2p"], [17.9, 171.2, 2, "52% Zn 3d, 22% C 2p"], [19.1, 65.3, 2, "35% C 2p"], [23.4, 16.3, 2, "98% Cl 3s"], [23.8, 19.0, 2, "87% Cl 3s"], [26.5, 39.9, 2, "47% C 2s, 24% C 2p"], [30.6, 61.9, 2, "43% N 2s, 29% C 2s"], [90.9, 150.3, 6, "100% Zn 3p", "DFT's"], [138.1, 78.7, 2, "100% Zn 3s", "DFT's"], [282.5, 435.3, 4, "99% C 1s", "DFT's"], [394.2, 601.3, 2, "99% N 1s", "DFT's"]], "BEB_cross_section_Å²": {"12 eV": 0.62, "15 eV": 2.52, "20 eV": 5.7, "30 eV": 10.3, "50 eV": 14.4, "70 eV": 15.4, "100 eV": 15.2, "200 eV": 12.6, "500 eV": 7.87, "1000 eV": 4.93}, "its_peak": {"eV": 79, "Å²": 15.4}, "BEB_rate_coefficient_for_Maxwellian_electrons_m³_per_s": {"kT = 2 eV": 3.7e-16, "kT = 3 eV": 3.1e-15, "kT = 5 eV": 2.1e-14, "kT = 10 eV": 1.1e-13}, "agreement": "Its first level, at 10.56 eV, is 1% above ωB97M-V's vertical ionisation energy without its spin–orbit shift. Its peak is 3% above that on Hartree–Fock's levels, and its rate at kT = 3 eV is 4% above theirs."}, "in_ωB97M-V": {"dipole_moment_D": 9.46, "mean_polarisability_Å³": 12.3}, "atoms_in_ωB97X-D3(BJ)_Å": "Zn 0.000 0.000 0.000; Cl 2.084 0.476 0.003; Cl -1.864 0.020 1.046; C -0.836 -1.986 -4.196; C -0.586 -1.376 -2.898; N -0.389 -0.898 -1.880; H -1.251 -2.984 -4.052; H -1.547 -1.373 -4.751; H 0.101 -2.054 -4.751", "run_times": ["ωB97X-D3(BJ) relaxations of a neutral species, with its vibrations, and its single points in four functionals and with spin–orbit coupling, and its ions at that structure, its Hartree–Fock orbitals and its dipole in small fields, in PySCF (9 atoms): 556 s on 8 vCPUs (AMD EPYC).", "ωB97X-D3(BJ) single points of a neutral and its cation, with the neutral's Hartree–Fock orbitals and G0W0 levels, in PySCF (9 atoms): 115 s on 4 vCPUs (Intel Xeon)."]}